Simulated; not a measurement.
{"material": "amorphous La₀.₆Y₀.₄O₁.₅ on 4H-SiC", "family": "amorphous insulators on GaN and silicon carbide", "design": {"channel": "4H-SiC", "host": "La", "guest": "Y", "share": 0.4, "nitrogen": 0}, "what": "one cell of amorphous La₀.₆Y₀.₄O₁.₅", "formula": "La23Y15O57", "method": "Quenched from the melt with the learned potential PET-MAD, which also gave the vibrations, and relaxed with its cell in r²SCAN (our DFT code). The gap with vibrations is from one snapshot, so its difference from the gap at rest is noisy. A gap is at Γ. It passes over one filled level for every 20 anions, and up to as many empty ones that are spread over fewer than ten atoms. The optical permittivity is from r²SCAN in VASP.", "check_against_measurements": {"summary": "Barriers for holes were compared with 18 photoemission values from three groups, mostly of simple oxides on GaN. A change of insulator within one group's values was 0.63 eV off, against 1.03 eV for predicting no change, but among the metal oxides alone it was hardly better than predicting no change. Barriers for electrons failed the same check (1.6 eV off, no better than no change), and oxynitrides, the interface's own dipole and the other properties are unchecked.", "properties": {"barrier for holes": {"bar": "missed, with an error in a change of 0.63 eV, where 0.5 was allowed and predicting no change gives 1.03", "least_change_taken_as_resolved": "0.65 eV"}}, "failed": {"barrier for electrons": "an error in a change of 1.63 eV, against a bar of 0.50 and 1.60 for predicting no change"}}, "known_limit": "Against 12 measured cases on GaN and SiC, ten of this method's conduction edges were within about 0.8 eV, as often high as low. MgO's was about 3 eV too low, and that of an oxide of Al and Ti 1.5 eV too high. So a change in the barrier for electrons between insulators was no better than predicting none.", "caveats": ["By our own rule, a cell is partly crystallised if its cations' strongest Bragg peak is over half a perfect crystal's. Glassy ones have 0.15 to 0.4 of it, and some lie between.", "The hybrid's gaps of these glasses can miss those of real films by about 2 eV either way. Silica's is 9.9 eV against a measured 8.9 (Afanas'ev and Stesmans, 2000), and MgO's barriers on GaN are 2.3 eV for holes and 0.1 for electrons, against a measured 1.2 and 2.8 (Supardan and colleagues, 2019)."], "quench_ps": 14.1, "partly_crystallised": false, "density_g_cm3": 5.777, "optical_permittivity_zz": 4.151, "gap_ev": {"r2scan": 3.915, "hse06": 4.897, "dielectric_dependent_pbe0": 5.558, "dielectric_dependent_pbe0_with_vibrations": 5.402}, "cations": {"La": {"anions_around": 6.391, "median_bond_angstrom": 2.47}, "Y": {"anions_around": 6.133, "median_bond_angstrom": 2.28}}, "largest_force_left_ev_angstrom": 0.044, "structure_from_learned_potential": {"lattice_angstrom": [[11.579, 0.0, 0.0], [0.0, 11.579, 0.0], [0.0, 0.0, 11.579]], "sites_fractional": [["O", 0.3179, 0.5177, 0.5326], ["La", 0.3546, 0.0517, 0.0714], ["O", 0.7627, 0.6697, 0.0082], ["O", 0.5312, 0.7188, 0.2002], ["La", 0.9298, 0.5312, 0.6774], ["O", 0.8342, 0.0735, 0.5022], ["O", 0.1659, 0.6023, 0.3117], ["O", 0.5119, 0.5762, 0.0051], ["O", 0.2777, 0.3541, 0.3208], ["O", 0.7571, 0.4094, 0.0561], ["O", 0.528, 0.4426, 0.3406], ["O", 0.7665, 0.9353, 0.9542], ["O", 0.9642, 0.5417, 0.1675], ["La", 0.7297, 0.0691, 0.3072], ["La", 0.938, 0.0251, 0.0773], ["La", 0.8701, 0.8765, 0.5259], ["O", 0.0676, 0.2717, 0.126], ["Y", 0.99, 0.5642, 0.3885], ["O", 0.5232, 0.3265, 0.1265], ["O", 0.7208, 0.1718, 0.8398], ["La", 0.5944, 0.7269, 0.5811], ["La", 0.2728, 0.0602, 0.5741], ["La", 0.8324, 0.7997, 0.8207], ["Y", 0.1402, 0.2001, 0.2935], ["O", 0.9657, 0.918, 0.7098], ["Y", 0.4018, 0.1949, 0.8022], ["O", 0.3086, 0.5228, 0.1215], ["O", 0.5148, 0.1219, 0.9503], ["O", 0.4297, 0.7257, 0.4483], ["O", 0.7729, 0.5491, 0.3071], ["Y", 0.4039, 0.4119, 0.995], ["La", 0.1263, 0.8772, 0.271], ["O", 0.2549, 0.749, 0.8939], ["La", 0.1325, 0.9387, 0.8433], ["O", 0.1171, 0.1861, 0.4938], ["O", 0.245, 0.9008, 0.4408], ["La", 0.3614, 0.5575, 0.3392], ["Y", 0.7032, 0.327, 0.7343], ["O", 0.7794, 0.2672, 0.3583], ["O", 0.9865, 0.0981, 0.8884], ["O", 0.6338, 0.2554, 0.5751], ["O", 0.088, 0.4617, 0.9816], ["Y", 0.4038, 0.8255, 0.7935], ["Y", 0.8714, 0.0935, 0.742], ["O", 0.313, 0.8651, 0.1892], ["O", 0.0784, 0.6007, 0.553], ["Y", 0.1649, 0.5715, 0.8539], ["La", 0.6273, 0.8606, 0.0961], ["Y", 0.4263, 0.4692, 0.6815], ["O", 0.3086, 0.2497, 0.9633], ["O", 0.2267, 0.1092, 0.7757], ["Y", 0.1385, 0.4582, 0.1734], ["O", 0.7932, 0.4789, 0.8227], ["La", 0.6884, 0.4279, 0.4588], ["Y", 0.617, 0.9968, 0.8487], ["O", 0.4765, 0.028, 0.7154], ["La", 0.3588, 0.7152, 0.0683], ["O", 0.1013, 0.4312, 0.7353], ["La", 0.626, 0.589, 0.8554], ["La", 0.2489, 0.7237, 0.5537], ["O", 0.7888, 0.914, 0.2084], ["O", 0.3054, 0.1186, 0.2535], ["La", 0.4405, 0.9035, 0.3488], ["O", 0.6425, 0.9012, 0.4667], ["La", 0.8666, 0.7269, 0.1963], ["Y", 0.8991, 0.5301, 0.9791], ["La", 0.8788, 0.338, 0.202], ["La", 0.1177, 0.252, 0.9158], ["La", 0.6213, 0.5254, 0.1717], ["O", 0.1683, 0.0246, 0.0178], ["O", 0.6129, 0.5139, 0.6407], ["O", 0.8834, 0.4437, 0.5081], ["O", 0.6072, 0.7857, 0.7914], ["La", 0.1794, 0.3797, 0.5555], ["O", 0.7837, 0.1639, 0.1308], ["O", 0.981, 0.6514, 0.847], ["Y", 0.9222, 0.2451, 0.4909], ["O", 0.3325, 0.4935, 0.8403], ["O", 0.5375, 0.3595, 0.8408], ["O", 0.7297, 0.9722, 0.6972], ["O", 0.0061, 0.8342, 0.1103], ["La", 0.4436, 0.2485, 0.3137], ["O", 0.3446, 0.2946, 0.6455], ["O", 0.8844, 0.2674, 0.6734], ["O", 0.8022, 0.7164, 0.6313], ["O", 0.4656, 0.883, 0.9692], ["Y", 0.653, 0.2415, 0.0133], ["O", 0.022, 0.0511, 0.2666], ["O", 0.4222, 0.676, 0.6857], ["Y", 0.608, 0.0651, 0.5729], ["O", 0.9616, 0.7635, 0.3716], ["O", 0.451, 0.0826, 0.4609], ["O", 0.2594, 0.882, 0.6837], ["O", 0.5538, 0.0162, 0.2116], ["O", 0.0329, 0.3682, 0.3465]]}, "structure_after_r2scan": {"lattice_angstrom": [[11.644, 0.044, -0.082], [0.044, 11.147, 0.052], [-0.082, 0.052, 12.05]], "sites_fractional": [["O", 0.3225, 0.5073, 0.5335], ["La", 0.348, 0.0546, 0.0697], ["O", 0.7669, 0.6744, 0.0044], ["O", 0.5317, 0.7291, 0.1933], ["La", 0.9258, 0.5225, 0.6799], ["O", 0.8367, 0.0736, 0.4979], ["O", 0.1644, 0.6136, 0.3106], ["O", 0.5039, 0.5844, 0.9981], ["O", 0.2767, 0.3546, 0.3073], ["O", 0.7536, 0.414, 0.0514], ["O", 0.5267, 0.4361, 0.3317], ["O", 0.765, 0.9432, 0.9474], ["O", 0.9628, 0.5396, 0.1575], ["La", 0.739, 0.0637, 0.3074], ["La", 0.9432, 0.0239, 0.0815], ["La", 0.8716, 0.8758, 0.5343], ["O", 0.0673, 0.2753, 0.1319], ["Y", 0.0041, 0.5632, 0.4017], ["O", 0.5232, 0.3265, 0.1144], ["O", 0.7196, 0.1784, 0.8363], ["La", 0.5972, 0.7313, 0.5917], ["La", 0.2848, 0.0595, 0.5741], ["La", 0.8329, 0.8008, 0.8216], ["Y", 0.1392, 0.2023, 0.2987], ["O", 0.965, 0.9223, 0.7147], ["Y", 0.3978, 0.1941, 0.8069], ["O", 0.312, 0.5216, 0.1212], ["O", 0.5182, 0.1179, 0.9471], ["O", 0.4404, 0.7199, 0.4535], ["O", 0.7657, 0.5361, 0.2915], ["Y", 0.4002, 0.4152, 0.9905], ["La", 0.1247, 0.8669, 0.2831], ["O", 0.2505, 0.7486, 0.8914], ["La", 0.132, 0.9404, 0.8362], ["O", 0.1217, 0.1877, 0.4968], ["O", 0.2519, 0.8985, 0.4448], ["La", 0.3571, 0.5491, 0.344], ["Y", 0.6982, 0.3341, 0.7287], ["O", 0.7774, 0.2681, 0.3605], ["O", 0.9819, 0.104, 0.8919], ["O", 0.6375, 0.2607, 0.5727], ["O", 0.0959, 0.4686, 0.9843], ["Y", 0.4003, 0.8215, 0.7987], ["Y", 0.8718, 0.1018, 0.7481], ["O", 0.3069, 0.8595, 0.1986], ["O", 0.0885, 0.5884, 0.5621], ["Y", 0.1615, 0.5718, 0.851], ["La", 0.6252, 0.8753, 0.0864], ["Y", 0.4319, 0.4678, 0.6826], ["O", 0.3096, 0.245, 0.9661], ["O", 0.2265, 0.1126, 0.7767], ["Y", 0.1392, 0.4623, 0.1703], ["O", 0.7953, 0.4775, 0.825], ["La", 0.6853, 0.4315, 0.4525], ["Y", 0.6185, 1.0, 0.8383], ["O", 0.4764, 0.0321, 0.7093], ["La", 0.3515, 0.7212, 0.0695], ["O", 0.0925, 0.417, 0.7497], ["La", 0.6286, 0.5882, 0.8644], ["La", 0.26, 0.7202, 0.5558], ["O", 0.7857, 0.9111, 0.1966], ["O", 0.3, 0.1125, 0.2492], ["La", 0.4444, 0.8976, 0.3434], ["O", 0.6522, 0.8995, 0.4687], ["La", 0.8628, 0.7184, 0.2039], ["Y", 0.9004, 0.5307, 0.9777], ["La", 0.8731, 0.3458, 0.206], ["La", 0.1174, 0.2535, 0.9238], ["La", 0.6109, 0.5246, 0.1661], ["O", 0.1674, 0.0257, 0.0085], ["O", 0.6168, 0.5149, 0.64], ["O", 0.8804, 0.4536, 0.5054], ["O", 0.604, 0.7899, 0.7945], ["La", 0.1817, 0.3711, 0.5828], ["O", 0.7854, 0.165, 0.1314], ["O", 0.9802, 0.6509, 0.8437], ["Y", 0.9222, 0.248, 0.4893], ["O", 0.3232, 0.4775, 0.8302], ["O", 0.5386, 0.3684, 0.8373], ["O", 0.7307, 0.9776, 0.6934], ["O", 0.0085, 0.8293, 0.1276], ["La", 0.4462, 0.2376, 0.2966], ["O", 0.3523, 0.2854, 0.6485], ["O", 0.8803, 0.2765, 0.6669], ["O", 0.8022, 0.7142, 0.6405], ["O", 0.4527, 0.8807, 0.9698], ["Y", 0.6581, 0.2407, 0.0096], ["O", 0.0172, 0.0517, 0.2695], ["O", 0.4212, 0.6727, 0.6888], ["Y", 0.6099, 0.0687, 0.5677], ["O", 0.9544, 0.7592, 0.3799], ["O", 0.4562, 0.0826, 0.4553], ["O", 0.2619, 0.88, 0.6838], ["O", 0.5542, 0.0282, 0.2155], ["O", 0.0275, 0.3675, 0.3482]]}, "run_times": ["r²SCAN and HSE06 on the channel's crystal in our DFT code (8 atoms): 8 s on 16 vCPUs (Intel Xeon).", "melt, quench and vibrations of the glass with PET-MAD, 6 runs (95 atoms): 1,026 to 1,241 s each on 4 vCPUs (AMD EPYC, Intel Xeon).", "r²SCAN relaxation of the glass in our DFT code, 6 runs (95 atoms): 117 to 526 s each on 16 vCPUs (AMD EPYC).", "levels of the glass in our DFT code, once with HSE06 and twice with dielectric-dependent PBE0, 6 runs (95 atoms): 269 to 451 s each on 16 vCPUs (AMD EPYC).", "melt and quench of the insulator on the channel with PET-MAD, 10 runs (265 atoms): 1,168 to 1,535 s each on 16 vCPUs (AMD EPYC).", "r²SCAN relaxation of the stack in our DFT code, 10 runs (361 atoms): 256 to 738 s each on 16 vCPUs (AMD EPYC, Intel Xeon)."]}